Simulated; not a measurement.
{"formula": "Sc4GaGeO", "space_group": "Cmcm", "property": "relaxed structure and formation energy", "method": {"name": "r²SCAN", "program": "dft", "known_error": "On alloys and other crystals with few anions or none in our tests, it missed measured formation enthalpies by 0.05 eV per atom and volumes by 1.5% on average. Its competing phases and elements may have used any of our builds. Put on one zero, their energies agreed within 0.13 meV per atom in nine of ten, but about one magnetic run in fifty ended in another state."}, "notes": ["A learned potential took the relaxation's first steps, and DFT finished it. No distortion of lower symmetry was looked for, except any that an order of spins or orbitals brings, so the crystal may be unstable against one.", "The hull is built from a list of measured and predicted phases of these elements, in the same method. Most of those were relaxed by a learned potential and then loosely by DFT, which in a few left the potential's cell as it was.", "In our tests the cohesive energies of 22 transition metals missed by 0.4 eV per atom on average, and a compound carries its elements' errors in proportion.", "The states at the Fermi level are averaged over about 0.1 eV.", "A label such as Sc1 counts that element's sites, in the structure's order.", "Our list of phases has no other structure of this formula, so none was compared."], "caution": "Some of these results are doubtful; see the notes after them.", "values": {"formation_energy_eV_per_atom": -1.429, "energy_above_hull_meV_per_atom": 74, "cohesive_energy_eV_per_atom": 5.1, "band_gap_eV": 0.0, "states_at_fermi_level_per_eV_per_atom": 0.61, "unenhanced_sommerfeld_coefficient_mJ_per_K2_per_mol_of_atoms": 1.43, "density_g_per_cm3": 4.39, "volume_Å3_per_atom": 18.28, "magnetic_order": "ferromagnetic", "kind_of_order_is_decided_in_this_method": true, "net_moment_μB_per_formula_unit": 0.94, "dimensions_of_bonding": 3, "is_polar": false, "nearest_neighbours_Å": {"Sc–O": 2.09, "Sc–Ga": 2.81, "Sc–Ge": 2.81}, "neighbours": {"Sc1": "1 O at 2.54 Å, 3 Ge (1 at 2.81 and 2 at 2.99 Å), 2 Ga at 2.99 Å and 4 Sc at 3.26 Å", "Sc2": "1 O at 2.47 Å, 3 Ga (1 at 2.81 and 2 at 2.99 Å), 2 Ge at 2.99 Å and 4 Sc at 3.26 Å", "Sc3": "2 O at 2.09 Å (180° apart), 2 Ge at 2.91 Å, 2 Ga at 2.91 Å and 8 Sc (4 at 2.95 and 4 at 3.26 Å)", "Ga": "9 Sc (1 at 2.81, 4 at 2.91 and 4 at 2.99 Å)", "Ge": "9 Sc (1 at 2.81, 4 at 2.91 and 4 at 2.99 Å)", "O": "6 Sc (4 at 2.09, 1 at 2.47 and 1 at 2.54 Å) [OSc₆ octahedron, uneven bonds]"}, "lowest_mixture_of_other_formulas": [{"formula": "Sc5Ge3", "space_group": "P6_3/mcm", "share_of_atoms": 0.381, "formation_energy_eV_per_atom": -0.919, "structure_is_from": "the Materials Project"}, {"formula": "Sc3Ga2", "space_group": "I4/mcm", "share_of_atoms": 0.286, "formation_energy_eV_per_atom": -0.643, "structure_is_from": "the Materials Project"}, {"formula": "Sc2O3", "space_group": "Ia-3", "share_of_atoms": 0.191, "formation_energy_eV_per_atom": -3.857, "structure_is_from": "the Materials Project"}, {"formula": "Sc3GaO", "space_group": "Pm-3m", "share_of_atoms": 0.143, "formation_energy_eV_per_atom": -1.639, "structure_is_from": "OQMD"}], "energy_above_that_mixture_meV_per_atom": 74}, "structure": {"cell": {"a": 5.904, "b": 14.685, "c": 5.904}, "sites": [["Sc", "4c", 0, 0.0793, 0.25], ["Sc", "4c", 0, 0.4204, 0.25], ["Sc", "8d", 0.25, 0.25, 0], ["Ga", "4c", 0, 0.6116, 0.25], ["Ge", "4c", 0, 0.8879, 0.25], ["O", "4c", 0, 0.2522, 0.25]], "relaxed_in": "r²SCAN", "before_relaxation": {"source": "a calculated one from the Alexandria database", "space_group": "Cmcm", "cell": {"a": 5.948, "b": 14.694, "c": 5.945}, "sites": [["Sc", "4c", 0, 0.0801, 0.25], ["Sc", "4c", 0, 0.4199, 0.25], ["Sc", "8d", 0.25, 0.25, 0], ["Ga", "4c", 0, 0.6113, 0.25], ["Ge", "4c", 0, 0.8887, 0.25], ["O", "4c", 0, 0.25, 0.25]]}}, "notes_on_the_results": {"notes": ["The formation energy is relative to hcp Sc (ferromagnetic in r²SCAN, unlike the real metal; the moments lower that metal by about 40 meV per Sc atom), α-Ga, diamond Ge and O₂ molecules.", "DFT often gives a metal weak moments that the real one lacks, so this one's may not be real."]}, "run_times": {"relaxation_and_ground_state": ["The learned potential PET-MAD, first guess at the structure, which DFT may not use (14 atoms): 12 s on 4 vCPUs (AMD EPYC).", "r²SCAN single point, 2 runs (14 atoms): 13 s (200 k-points, light settings) and 20 s (36 k-points, spin-polarised) on 4 vCPUs (Intel Xeon).", "r²SCAN single point, 13 runs (spin-polarised): from 9 s (14 atoms, 216 k-points, light settings) to 2.0 min (28 atoms, 150 k-points, light settings) on 16 vCPUs, summing to 7.4 min.", "r²SCAN relaxation, 2 runs (spin-polarised): 16 s (14 atoms, 160 k-points, 5 steps) and 40 s (28 atoms, 80 k-points, 4 steps) on 16 vCPUs (AMD EPYC).", "r²SCAN single point with band energies (14 atoms, 420 k-points, bands at 168 k-points, spin-polarised): 30 s on 16 vCPUs (AMD EPYC).", "Together these used 2.4 vCPU-hours."]}}